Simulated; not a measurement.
{"formula": "Zr2RuGa3", "space_group": "P6_3/mmc", "property": "plasma frequency and Fermi velocity", "method": {"name": "r²SCAN", "program": "The DFT code and BoltzTraP2 26.3.1", "known_error": "In our tests on 28 metals, its plasma frequencies missed the measured ones by 13% in the median and were mostly too high, most of all in the magnets Fe and FeSn, at 1.7 and 2.6 times the measured."}, "notes": ["BoltzTraP2 interpolated the bands from 105 irreducible k-points. The sums over the Fermi surface are at 300 K, without spin–orbit coupling. The plasma frequency is Drude's, unscreened. All electrons are taken to have one mean free path λ, which isn't calculated. Correlations that make electrons heavier are left out.", "These are the figures of the magnetic order that is given, and can change much with that order."], "caution": "The crystal's structure or ground state is in some doubt; see the notes after the results.", "values": {"plasma_frequency_eV": 2.4, "rms_fermi_velocity_1e5_m_per_s": 2.59, "resistivity_times_mean_free_path_1e-16_ohm_m2": 25.5, "lowest_plasma_frequency_eV": 1.91, "highest_plasma_frequency_eV": 3.14, "resistivity_times_mean_free_path_along_best_axis_1e-16_ohm_m2": 18.0, "resistivity_times_mean_free_path_along_worst_axis_1e-16_ohm_m2": 32.1, "spin_polarisation_of_current_percent": 23}, "structure": {"cell": {"a": 5.243, "c": 8.412}, "sites": [["Zr", "4f", "1/3", "2/3", 0.0573], ["Ru", "2a", 0, 0, 0], ["Ga", "6h", 0.832, 0.664, 0.25]], "relaxed_in": "r²SCAN", "starting_structure": "a calculated one from the Alexandria database"}, "ground_state": {"method": "r²SCAN", "program": "dft", "energy_above_hull_meV_per_atom": 26, "magnetic_order": "ferromagnetic"}, "notes_on_the_results": {"notes": ["The plasma frequency is 1.91 eV in the ab plane and 3.14 along c, with a root mean square of 2.40.", "The resistivity times λ is 32.1 × 10⁻¹⁶ Ω m² in the ab plane and 18.0 along c, with a harmonic mean of 25.5.", "The mean plasma frequency is 1.88 eV for the majority spin and 1.49 eV for the minority spin, which add in squares. In these sums the two spins have 0.44 and 0.11 states per eV and atom, with root-mean-square velocities of 2.25 and 3.67 × 10⁵ m/s. With one relaxation time, the current's spin polarisation is 23%, in favour of the majority spin.", "The remaining notes are on the crystal's structure and ground state.", "DFT often gives a metal weak moments that the real one lacks, so this one's may not be real."]}, "run_times": {"this_property": ["r²SCAN single point with band energies, 3 runs (12 atoms, 600 k-points, spin-polarised): from 19 s (bands at 48 k-points) to 51 s (bands at 320 k-points) on 16 vCPUs (AMD EPYC), summing to 92 s.", "BoltzTraP2, band interpolation and Boltzmann transport, 2 runs (12 atoms, 14 bands): 5 s (48 irreducible k-points) and 5 s (105 irreducible k-points) on 4 vCPUs (AMD EPYC).", "Together these used 25 vCPU-minutes."]}}